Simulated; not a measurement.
{"formula": "NiSnO3", "space_group": "R3c", "property": "magnetic ground state among collinear orders", "method": {"name": "r²SCAN+U (U = 2.4 eV on Ni)", "program": "dft", "known_error": "On oxides and halides with a U in our tests, it told rightly whether a magnet has a net moment or is an antiferromagnet in 158 of 184, missed measured ordered moments by 0.3 μB on average, and gave an order to 10 of 11 that really have none."}, "notes": ["The moments are spins alone, and a site's is that within a sphere whose radius is about 0.4 of its atom's shortest bond.", "The values with spin–orbit coupling rest on a further run, with no atom moved and the spins started along c. All the others leave it out.", "In our tests on oxides of divalent Mn or Ni, the gap in r²SCAN with a U was mostly too narrow, by up to 1.8 eV."], "caution": "Some of these results are doubtful; see the notes after them.", "values": {"magnetic_order": "antiferromagnetic", "kind_of_order_is_decided_in_this_method": true, "net_moment_μB_per_formula_unit": 0.0, "site_moments_μB": {"Ni": [1.68, -1.68]}, "with_spin_orbit": {"sizes_of_spin_moments_μB": {"Ni": 1.68}}, "without_it_on_the_same_k_points": {"sizes_of_spin_moments_μB": {"Ni": 1.68}}, "list_of_orders": [{"order": "the ground state's order (spins opposed in all of the Ni–Ni pairs at 3.81 Å and none at 5.23 Å)", "energy_meV_per_magnetic_atom": -16.2}, {"order": "spins opposed in 2/3 of the Ni–Ni pairs at 3.81 Å and 2/3 at 5.23 Å", "energy_meV_per_magnetic_atom": -10.8}, {"order": "spins opposed in half of the Ni–Ni pairs at 3.81 Å and none at 5.23 Å", "energy_meV_per_magnetic_atom": -8.4}, {"order": "spins opposed in half of the Ni–Ni pairs at 3.81 Å and 2/3 at 5.23 Å", "energy_meV_per_magnetic_atom": -8.1}, {"order": "parallel spins", "energy_meV_per_magnetic_atom": 0}]}, "structure": {"cell": {"a": 5.221, "c": 14.013}, "sites": [["Ni", "6a", 0, 0, 0], ["Sn", "6a", 0, 0, 0.2048], ["O", "18b", 0.0332, 0.3647, 0.2691]], "relaxed_in": "r²SCAN+U (U = 2.4 eV on Ni)", "starting_structure": "a calculated one from the Alexandria database"}, "ground_state": {"method": "r²SCAN+U", "program": "dft", "energy_above_hull_meV_per_atom": 22}, "notes_on_the_results": {"notes": ["By their coarse meshes of k-points, the list's energies can be several meV off.", "Learned potentials relaxed some other structures of this formula and put them higher, and DFT didn't calculate them, so one may still be lower.", "Spins are opposed in all of the Ni–Ni pairs at 3.81 Å and in none at 5.22 Å. The spins form alternating (001) layers, 2.3 Å apart.", "This is the lowest state found from seven collinear starts. The list's distances and energies, per Ni, are from rougher runs with fewer k-points, on the structure relaxed from parallel spins. With the two compared states relaxed and with the full k-points, this state lies 17.3 meV per Ni below parallel spins. The list leaves out further states, from −5.7 up."]}}